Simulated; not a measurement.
{"formula": "Sr2GeO4", "space_group": "Pna2_1", "property": "point defect", "of": {"defect": "Ge vacancy", "site": ["Ge", "4a", 0.2355, 0.7188, 0.486]}, "method": {"name": "r²SCAN supercell at one k-point, searched from several starting structures in PBEsol, corrected for its size, and set against HSE06's band edges", "program": "VASP 6.6.1, with our DFT code for the band edges and the permittivity, and pydefect 0.10.1 for the correction", "known_error": "This sort of defect wasn't checked systematically, but donors' levels deeper than 0.1 eV were 0.4 eV from measured ones on average, and anion vacancies' 0.6 eV; formation energies were 0.5 eV off for Schottky and Frenkel pairs, nearly all in halides, and a like calculation of neutral oxygen vacancies was 0.8 eV off."}, "notes": ["Only the nearest neighbours are listed, so longer bonds may be left out.", "The remaining notes are on the crystal's structure and ground state.", "The gap in r²SCAN is typically 20 to 30% too narrow, by our tests."], "caution": "Some of these results are doubtful; see the notes after them.", "values": {"stable_charges": null, "transition_levels": null, "formation_energy_with_fermi_level_at_valence_band_top_eV": null, "formation_energy_with_fermi_level_in_mid_gap_eV": null}, "structure": {"cell": {"a": 14.306, "b": 5.877, "c": 9.936}, "sites": [["Sr", "4a", 0.0442, 0.2237, 0], ["Sr", "4a", 0.1209, 0.203, 0.3672], ["Sr", "4a", 0.1286, 0.728, 0.7721], ["Sr", "4a", 0.2035, 0.7088, 0.142], ["Ge", "4a", 0.0207, 0.2723, 0.6536], ["Ge", "4a", 0.2355, 0.7188, 0.486], ["O", "4a", 0.005, 0.0458, 0.7651], ["O", "4a", 0.0301, 0.4782, 0.2221], ["O", "4a", 0.0433, 0.7865, 0.0051], ["O", "4a", 0.1232, 0.82, 0.5186], ["O", "4a", 0.1364, 0.3313, 0.6134], ["O", "4a", 0.2025, 0.1444, 0.135], ["O", "4a", 0.2038, 0.4652, 0.9305], ["O", "4a", 0.2478, 0.5074, 0.3624]], "relaxed_in": "r²SCAN", "starting_structure": "a calculated one from the Materials Project"}, "ground_state": {"method": "r²SCAN", "program": "our DFT code", "energy_above_hull_meV_per_atom": 0, "magnetic_order": "none"}, "notes_on_the_results": {"notes": ["Charges from +4 to −4 were calculated, in a supercell of 112 atoms whose images lie 11.5 Å apart. There, at one mean-value k-point, away from Γ, VASP relaxed 70 defect structures with PBEsol, and then, with r²SCAN, the best at each charge that the defect held. A relaxation stops, often at its first step in the second functional, once it is predicted to gain under 4 meV more in the first or 8 meV in the second, and that gain is counted. One that runs out of steps may have up to 50 meV left. The size correction (after Kumagai and Oba) uses a static permittivity of 12.1 to 13.5 by axis. Of two sites it is on the one that is lowest at a charge of −4, by 0.02 eV in PBEsol. Its other charges were started only there, and on another site its levels may differ.", "The band edges are HSE06's, by our DFT code, 5.5 eV apart. Aligned by the mean electrostatic potential, HSE06's valence-band top lies 0.80 eV below r²SCAN's, and its conduction-band bottom 0.21 eV above r²SCAN's, whose gap is 4.46 eV with the supercell's settings. Unless it is said below, a deep level stays put while those edges move, so its depth changes by that edge's shift.", "The defect's levels aren't settled, since at a charge of 0 a run didn't finish or didn't settle.", "The study goes on without counting those runs of the defect, so none of the numbers below is settled. As the Fermi level rises through the gap, the defect's charge goes from +3 to +2, then +1, then 0, then −2, then −4. (+3/+2) lies 0.63 eV above the valence-band top and 4.84 eV below the conduction-band bottom. (+2/+1) lies 1.52 eV above the valence-band top and 3.96 eV below the conduction-band bottom. (+1/0) lies 2.32 eV above the valence-band top and 3.15 eV below the conduction-band bottom. (0/−2) lies 2.41 eV above the valence-band top and 3.06 eV below the conduction-band bottom. It takes more than one electron at once, but there the charge −1 lies 0.03 eV higher, so near that a negative U isn't shown. (−2/−4) lies 3.12 eV above the valence-band top and 2.35 eV below the conduction-band bottom. It takes more than one electron at once (negative U), and there the charge −3 lies 0.26 eV higher.", "At a charge of −4, one O atom nearby moves 1.2 Å away from the site, and then has 1 Ge at 1.93 Å and 4 Sr at 2.44 to 2.63 Å, while one other O atom moves 0.7 Å away from the site. At a charge of −2, one Sr atom nearby moves 1.1 Å towards the site, and then has 5 O at 2.31 to 2.75 Å, and two O have formed a bond of 1.51 Å. At a charge of 0, one O atom nearby moves 1.5 Å, and then has 1 O at 1.44 Å, while 2 other O atoms move 0.8 to 1.1 Å, and 3 atoms have between them formed 2 O–O bonds of 1.44 to 1.49 Å. At a charge of +1, with one unpaired electron and 83% of the atoms' spin on three O, one O atom nearby moves 2.2 Å, into the empty site, and then has 1 O at 1.41 Å, while one other O atom moves 1.2 Å, and 4 atoms have between them formed 2 O–O bonds of 1.42 Å. At a charge of +2, one O atom nearby moves 1.9 Å, into the empty site, and then has 1 O at 1.38 Å, while one other O atom moves 1.3 Å, and 4 atoms have between them formed 2 O–O bonds of 1.38 Å.", "Formation energy, not settled: 3.17 eV with the Fermi level in mid-gap (−0.65 eV at the valence-band top and −7.00 eV at the conduction-band bottom), under the conditions of growth that favour the defect most, with a chemical potential, counted from the element at 0 K, of −5.12 eV for Ge, in equilibrium with O₂ gas at 1000 K and 1 bar and solid SrO from the Materials Project. Under the conditions that favour it least, it costs 5.12 eV more. Where the energy is below zero, the defect would form until it had moved the Fermi level.", "At a charge of −4 the defect can capture a hole from the valence-band top, which frees 2.87 eV. Its luminescence isn't settled, since its levels aren't, so these numbers are only for information. The atoms then move, by 4.9 amu^½ Å in mass-weighted distance, and give 0.84 eV to phonons, so the emission peaks at 2.03 eV. Of that relaxation, 0.34 eV is the correction for the cell's size, mostly for the ions' polarisation beyond it. The motion and its forces are only those within the cell. By the forces that set off that motion, the phonons' mean energy is 32 meV, and so the Huang–Rhys factor is 26. That makes the band 0.39 eV wide at half its height in the cold, and 0.52 eV at 300 K. The two states' parabolas cross 1.2 eV up, which is the classical barrier to capture without light. Any error in HSE06's gap passes into these energies. This capture is at the level (−3/−4), 2.87 eV above the valence-band top and 2.60 eV below the conduction-band bottom. That isn't among the levels above, since the state at a charge of −3 misses being stable by 0.26 eV where it comes nearest. In that state, with one unpaired electron and 89% of the atoms' spin on two O, one O atom nearby moves 1.2 Å away from the site, and then has 1 Ge at 1.97 Å and 4 Sr at 2.43 to 2.62 Å, while 2 other O atoms move 0.6 to 0.7 Å.", "At a charge of +4, +1 and 0 at least one starting structure didn't settle, or rearranged the whole cell, and is left out. At a charge of −2 or above, the vacancy's holes can bond the anions around it in many ways. So further starting structures brought those anions together, or moved one towards the empty site. The most promising new structures, if any, were also relaxed in r²SCAN, and count where it finds them clearly lower. A still lower one isn't ruled out."]}, "run_times": {"this_property": ["Our DFT code, r²SCAN single point (56 atoms, 12 k-points): 36 s on 4 vCPUs (AMD EPYC).", "Our DFT code, HSE06 single point (56 atoms, 8 k-points): 2.8 min on 32 vCPUs (AMD EPYC).", "Our DFT code, r²SCAN single point with band energies (56 atoms, 30 k-points, bands at 4 k-points): 22 s on 16 vCPUs (AMD EPYC).", "Our DFT code, r²SCAN DFPT Γ-point phonons, permittivity and Born charges with their ground state (56 atoms, 12 k-points, further k-points of its own for the field's response): 6.8 min on 16 vCPUs (AMD EPYC).", "pydefect, finite-size charge corrections, 64 runs: 1 to 4 s each on 4 vCPUs, summing to 2.6 min.", "Its runs, timed or not, include those on the perfect crystal, and any on an element, but not those behind its hull of competing phases."]}}